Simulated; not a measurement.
{"formula": "Ca2Pd3CuAs4", "space_group": "P-4m2", "property": "orbital make-up of the electronic states", "method": {"name": "r²SCAN, with Löwdin's projections of the states", "program": "our DFT code", "known_error": "In our tests on 61 crystals, our DFT code and VASP agreed within 0.05 eV on a centre and 1 point on a share nine times in ten, but another choice of orbitals often changes a share by 10 to 60% of itself, and typically moves a centre by 0.1 eV, or by 0.3 for an early metal's d and 0.7 for a metal's p."}, "notes": ["Our DFT code projects the states on free atoms' orbitals, made orthogonal by Löwdin's method, and our own script averages over energy, so counts and shares are approximate.", "A shell's centre is the mean energy of the middle 80% of its filled states, over all its element's atoms, and its marks are the means around their 10% and 90% points. Its count includes its share of the bonds, so a formally empty shell has one too.", "Energies are from the Fermi level, and states are counted down to −12 eV, or −17 for As 4s and As 4p. A shell may have gaps between its marks, so its centre is a mean and needn't be a level. Weight in a distant band can pull a mark far out, and the centre too.", "Densities of states are of both spins, and are converged to about 5%, except beside narrow peaks and in dips. Those at the Fermi level are averaged over about 0.1 eV, so beside a steep edge they take in its tail.", "The rest of the states lies in shells that aren't named, such as most elements' outer s, or in no orbital, as between the atoms. Most metals' empty p shells aren't projected on, so their neighbours' counts and shares take in part of that weight.", "The empty d shell of Ca is projected on for the shares, and not for the counts.", "The d shell of Ca is wide enough to take in part of the neighbours' states, so its weight at the Fermi level can be too high."], "structure": {"cell": {"a": 4.274, "c": 10.301}, "sites": [["Ca", "2g", 0, 0.5, 0.244], ["Pd", "1a", 0, 0, 0], ["Pd", "2g", 0, 0.5, 0.6296], ["Cu", "1b", 0.5, 0.5, 0], ["As", "1c", 0.5, 0.5, 0.5], ["As", "1d", 0, 0, 0.5], ["As", "2g", 0, 0.5, 0.8674]], "relaxed_in": "r²SCAN", "starting_structure": "a calculated one from the Alexandria database"}, "values": {"filled_shells": {"Pd 4d": {"electrons_per_atom": 9.3, "centre_eV": -3.63, "lower_mark_eV": -5.5, "upper_mark_eV": -1.6}, "Cu 3d": {"electrons_per_atom": 9.8, "centre_eV": -2.97, "lower_mark_eV": -4.0, "upper_mark_eV": -1.9}, "As 4s": {"electrons_per_atom": 1.7, "centre_eV": -11.32, "lower_mark_eV": -12.9, "upper_mark_eV": -4.4}, "As 4p": {"electrons_per_atom": 3.9, "centre_eV": -3.71, "lower_mark_eV": -6.1, "upper_mark_eV": -0.7}}, "states_at_the_fermi_level_per_eV_per_atom": 0.31, "mean_states_per_eV_per_atom_in_ranges_from_the_fermi_level": {"−1.5 to 0 eV": 0.55, "−0.3 to 0 eV": 0.34, "0 to 0.3 eV": 0.32, "0 to 1.5 eV": 0.29}, "shares_at_the_fermi_level_percent": {"As 4p": 47, "Pd 4d": 25, "Ca 3d": 10, "As 4s": 5, "Cu 3d": 5, "the rest": 8}, "states_at_the_fermi_level_per_eV_per_atom_of_its_element": {"Ca 3d": 0.16, "Pd 4d": 0.26, "Cu 3d": 0.14, "As 4s": 0.038, "As 4p": 0.36}}, "ground_state": {"method": "r²SCAN", "program": "our DFT code", "energy_above_hull_meV_per_atom": 50, "magnetic_order": "none"}, "notes_on_the_results": {"notes": ["Within 1.5 eV of the Fermi level the density of states, per eV and atom and averaged over about 0.1 eV, is highest (0.71) at −1.20 eV. Within 1.5 eV of the Fermi level it is lowest (0.16) at the upper end of that range."]}, "run_times": {"this_property": ["Our DFT code, r²SCAN single point with density of states, 2 runs (10 atoms, 256 k-points, 1,575-point k-mesh for the density of states): 33 to 35 s each on 16 vCPUs (AMD EPYC).", "Of these, the runs added for the analysis of the shells (methods run: r²SCAN) used 9.3 vCPU-minutes.", "Of these, the runs added for the analysis of the Fermi level (methods run: r²SCAN) used 8.8 vCPU-minutes.", "A calculation may also rest on runs that weren't added for it."]}}